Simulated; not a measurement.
{"formula": "Na3BiNp2Se6", "space_group": "C2/m", "property": "effective masses", "method": {"name": "r²SCAN+rVV10 without spin–orbit coupling or phonons, as the bare bands' conductivity masses, averaged over each edge's carriers at 300 K", "program": "The DFT code and BoltzTraP2 26.3.1"}, "notes": ["A carrier's mass is the harmonic mean over directions.", "The distance to the next band is the least at one k-point, among the states within 0.1 eV of the edge.", "The moments are held in their order, which a real crystal may have lost at 300 K. Another order, even of nearly the same energy, can halve or double a heavy mass.", "Values are capped at 50 mₑ. A heavier mass is only rough, and the interpolation's noise can make it far too light.", "In reality an actinide's 5f bands are much changed by spin–orbit coupling and by correlation, which are left out, so the figures for any edge that is made of them are only a rough guide.", "The remaining notes are on the crystal's structure and ground state.", "A partly filled 5f shell has several states in r²SCAN, and a calculation can end in one that is up to 0.1 eV per atom above the lowest, with another gap and another ranking of the magnetic orders.", "The ground state's moments on neptunium are the spins alone, without the orbital moments that spin–orbit coupling brings. The real moments on neptunium, and their order, may be quite different, or they may vanish.", "r²SCAN puts the filled 5f levels of neptunium too high and the empty ones too low, so the real gap may be much wider than r²SCAN's.", "The ground state's band edges weren't searched for again with spin–orbit coupling, so its gap with that may be too wide. The ground state's two gaps alone don't show whether spin–orbit coupling has inverted the bands.", "With spin–orbit coupling a gap in r²SCAN+rVV10 is usually too narrow, unless the bands are inverted, so it needn't be nearer the real one than the gap without.", "r²SCAN+rVV10 can choose the wrong magnetic order, or give one to a crystal that really has none."], "caution": "Some of these results are doubtful; see the notes after them.", "structure": {"cell": {"a": 7.347, "b": 12.654, "c": 7.288, "beta": 109.37}, "sites": [["Na", "2a", 0, 0, 0], ["Na", "4g", 0, 0.3372, 0], ["Bi", "2d", 0, 0.5, 0.5], ["Np", "4h", 0, 0.1684, 0.5], ["Se", "4i", 0.246, 0, 0.7384], ["Se", "8j", 0.2473, 0.3334, 0.7409]], "relaxed_in": "r²SCAN+rVV10", "starting_structure": "a calculated one from the Alexandria database"}, "values": {"electron_mass_mₑ": 1.5, "electron_masses_by_direction_mₑ": {"at 17° from the normal to the bc plane": 1.1, "along b": 1.3, "at 17° from c": 2.9}, "electron_density_of_states_mass_mₑ": 2.0, "effective_density_of_conduction_states_at_300_K_per_cm3": 7.1e+19, "distance_to_the_next_conduction_band_of_its_spin_eV": 0.02, "hole_mass_mₑ": 11, "hole_masses_by_direction_mₑ": {"along a": 4.0, "normal to the ab plane": "over 50", "along b": "over 50"}, "hole_density_of_states_mass_mₑ": 14, "effective_density_of_valence_states_at_300_K_per_cm3": 1.3e+21, "distance_to_the_next_valence_band_of_its_spin_eV": 0.0}, "ground_state": {"method": "r²SCAN+rVV10", "program": "dft", "energy_above_hull_meV_per_atom": 2, "magnetic_order": "antiferromagnetic", "kind_of_order_is_decided_in_this_method": false}, "notes_on_the_results": {"notes": ["Spin–orbit coupling, which is left out, takes much of r²SCAN+rVV10's gap, so the real masses may be far from these, and even several times lighter.", "Holes: 3.95 mₑ along a, 180 normal to the ab plane and 190 along b, with a harmonic mean of 11.4. Their density-of-states mass, with all bands and valleys, is 14.0 mₑ. At the edge's own wavevector, the next band of its spin lies 0.11 eV lower. Among the states within 0.1 eV of the edge, that vertical distance falls to zero.", "The gap of these bands, 1.39 eV, is well under HSE06's, 2.39, so their edges may be other states than the real ones, or have other shapes.", "The magnetic cell is twice as large as the crystal's primitive cell. That folds the bands, so the next band can be the same one, brought from another wavevector.", "The remaining notes are on the crystal's structure and ground state.", "Its orders lie further apart than couplings of spins could put them, mostly by their fillings of the 5f orbitals, so the order is in doubt."], "on_the_method": {"known_error": "We have no test on magnets or on bands as narrow as its holes', whose masses depend strongly on the functional, and whose real carriers often hop as small polarons."}}, "run_times": {"this_property": ["r²SCAN+rVV10 single point with band energies, 8 runs (24 atoms, 80 k-points, spin-polarised): from 96 s (bands at 30 k-points) to 23 min (bands at 320 k-points) on 16 vCPUs (Intel Xeon), summing to 87 min.", "BoltzTraP2, band interpolation and Boltzmann transport (24 atoms, 32 bands, 461 irreducible k-points): 10 s on 4 vCPUs (AMD EPYC).", "Together these used 23 vCPU-hours."]}}